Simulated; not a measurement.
{"formula": "Sc5P4Se", "space_group": "I4/m", "property": "electric field gradients and quadrupole couplings", "method": {"name": "r²SCAN", "program": "dft", "known_error": "In our tests on 74 crystals, 83 quadrupole couplings of various elements lay typically 10% from the measured ones, and within 25% four times in five, though small ones can be far off."}, "notes": ["The gradients are for atoms at rest. Vzz is the tensor's principal value of largest size. A coupling is the size of eQVzz/h, for the isotope's tabulated quadrupole moment Q (Stone, IAEA, INDC(NDS)-0833, 2021). A site's number counts its element's sites in the structure's order."], "caution": "Some of these results are doubtful; see the notes after them.", "values": {"sites": {"Sc1": {"Vzz_1e21_V_per_m2": 2.13, "asymmetry": 0.0, "Vzz_axis": "along c (towards a neighbouring Se)", "isotope": "45Sc", "quadrupole_coupling_size_MHz": 11.3, "highest_NQR_line_MHz": 2.43}, "Sc2": {"Vzz_1e21_V_per_m2": 1.15, "asymmetry": 0.14, "Vzz_axis": "at right angles to c (along its bonds to P and Se)", "isotope": "45Sc", "quadrupole_coupling_size_MHz": 6.09, "highest_NQR_line_MHz": 1.3}, "P": {"Vzz_1e21_V_per_m2": -0.72, "asymmetry": 0.09}, "Se": {"Vzz_1e21_V_per_m2": -1.8, "asymmetry": 0.0}}}, "structure": {"cell": {"a": 8.452, "c": 5.339}, "sites": [["Sc", "2a", 0, 0, 0], ["Sc", "8h", 0.1899, 0.3963, 0], ["P", "8h", 0.1025, 0.7016, 0], ["Se", "2b", 0, 0, 0.5]], "relaxed_in": "r²SCAN", "starting_structure": "a calculated one from the Alexandria database"}, "ground_state": {"method": "r²SCAN", "program": "dft", "energy_above_hull_meV_per_atom": 4, "magnetic_order": "none"}, "notes_on_the_results": {"notes": ["At P and Se, a coarser mesh of k-points may change the gradient by up to a quarter, or by 0.04 × 10²¹ V/m² where it is small."]}, "run_times": {"this_property": ["r²SCAN single point with electric field gradients, 2 runs (10 atoms): 10 s (1,215 k-points) and 17 s (2,592 k-points) on 16 vCPUs (AMD EPYC)."]}}